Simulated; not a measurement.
{"formula": "SrCu", "space_group": "Pnma", "property": "electric field gradients and quadrupole couplings", "method": {"name": "r²SCAN", "program": "dft", "known_error": "In our tests on 74 crystals, 83 quadrupole couplings of various elements lay typically 10% from the measured ones, and within 25% four times in five, though small ones can be far off."}, "notes": ["The gradients are for atoms at rest. Vzz is the tensor's principal value of largest size. A coupling is the size of eQVzz/h, for the isotope's tabulated quadrupole moment Q (Stone, IAEA, INDC(NDS)-0833, 2021)."], "caution": "Some of these results are doubtful; see the notes after them.", "values": {"sites": {"Sr": {"Vzz_1e21_V_per_m2": -4.81, "asymmetry": 0.71, "isotope": "87Sr", "quadrupole_coupling_size_MHz": 35.5, "highest_NQR_line_MHz": 5.67}, "Cu": {"Vzz_1e21_V_per_m2": 3.4, "asymmetry": 0.93, "Vzz_axis": "at 88° to its shortest bond (to Cu)", "isotope": "63Cu", "quadrupole_coupling_size_MHz": 18.1, "highest_NQR_line_MHz": 10.3}}}, "structure": {"cell": {"a": 8.268, "b": 4.383, "c": 6.241}, "sites": [["Sr", "4c", 0.1812, 0.25, 0.1306], ["Cu", "4c", 0.0257, 0.25, 0.587]], "relaxed_in": "r²SCAN", "starting_structure": "a calculated one from the Alexandria database"}, "ground_state": {"method": "r²SCAN", "program": "dft", "energy_above_hull_meV_per_atom": 40, "magnetic_order": "none"}, "notes_on_the_results": {"notes": ["By Löwdin's projections, Cu's d orbitals hold 9.79 electrons, and dxy + dx²−y² − (dxz + dyz)/2 − dz² is 0.00, with z along the axis of Vzz. These counts move charge from anions to cations, so they compare only between sites with like neighbours, and to about 0.03 electron. A positive imbalance makes Vzz more positive, but uneven p orbitals, which aren't counted, often outweigh it.", "At Sr, a coarser mesh of k-points may change the gradient by up to a quarter, or by 0.04 × 10²¹ V/m² where it is small.", "Where the asymmetry is near 1, Vzz's sign and axis say little.", "The remaining notes are on the crystal's structure and ground state.", "The crystal lies 40 meV per atom above another structure of this formula, one from the Materials Project in space group P6_3/mmc."]}, "run_times": {"this_property": ["r²SCAN single point with electric field gradients, 2 runs (8 atoms): 16 s (864 k-points) and 22 s (1,638 k-points) on 16 vCPUs (Intel Xeon).", "r²SCAN single point (8 atoms, 384 k-points): 15 s on 4 vCPUs (AMD EPYC).", "Together these used 11 vCPU-minutes."]}}